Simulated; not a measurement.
{"formula": "Ca5Ga2Si", "space_group": "I4/mcm", "property": "plasma frequency and Fermi velocity", "method": {"name": "r²SCAN", "program": "The DFT code and BoltzTraP2 26.3.1", "known_error": "In our tests on 28 metals, its plasma frequencies missed the measured ones by 13% in the median and were mostly too high, most of all in the magnets Fe and FeSn, at 1.7 and 2.6 times the measured."}, "notes": ["BoltzTraP2 interpolated the bands from 851 irreducible k-points. The sums over the Fermi surface are at 300 K, without spin–orbit coupling. The plasma frequency is Drude's, unscreened. All electrons are taken to have one mean free path λ, which isn't calculated. Correlations that make electrons heavier are left out.", "These are the figures of the magnetic order that is given, and can change much with that order."], "caution": "The crystal's structure or ground state is in some doubt; see the notes after the results.", "values": {"plasma_frequency_eV": 1.91, "rms_fermi_velocity_1e5_m_per_s": 2.42, "resistivity_times_mean_free_path_1e-16_ohm_m2": 36.5, "lowest_plasma_frequency_eV": 1.66, "highest_plasma_frequency_eV": 2.02, "resistivity_times_mean_free_path_along_best_axis_1e-16_ohm_m2": 33.6, "resistivity_times_mean_free_path_along_worst_axis_1e-16_ohm_m2": 44.2, "spin_polarisation_of_current_percent": -3}, "structure": {"cell": {"a": 7.845, "c": 14.626}, "sites": [["Ca", "4c", 0, 0, 0], ["Ca", "16l", 0.1796, 0.6796, 0.1439], ["Ga", "8h", 0.3899, 0.8899, 0], ["Si", "4a", 0, 0, 0.25]], "relaxed_in": "r²SCAN", "starting_structure": "a calculated one from the Alexandria database"}, "ground_state": {"method": "r²SCAN", "program": "dft", "energy_above_hull_meV_per_atom": 46, "magnetic_order": "ferromagnetic", "kind_of_order_is_decided_in_this_method": false}, "notes_on_the_results": {"notes": ["The plasma frequency is 2.02 eV in the ab plane and 1.66 along c, with a root mean square of 1.91.", "The resistivity times λ is 33.6 × 10⁻¹⁶ Ω m² in the ab plane and 44.2 along c, with a harmonic mean of 36.5.", "The mean plasma frequency is 1.33 eV for the majority spin and 1.37 eV for the minority spin, which add in squares. In these sums the two spins have 0.40 and 0.27 states per eV and atom, with root-mean-square velocities of 2.18 and 2.74 × 10⁵ m/s. With one relaxation time, the current's spin polarisation is 3%, in favour of the minority spin.", "The remaining notes are on the crystal's structure and ground state.", "The magnetic order is undecided, since the lowest states are too close to rank with confidence. DFT often gives a metal weak moments that the real one lacks, so this one's may not be real."]}, "run_times": {"this_property": ["r²SCAN single point with band energies, 9 runs (16 atoms, 200 k-points, spin-polarised): from 32 s (bands at 27 k-points) to 2.2 min (bands at 851 k-points) on 16 vCPUs (AMD EPYC), summing to 12 min.", "BoltzTraP2, band interpolation and Boltzmann transport, 5 runs (16 atoms): from 3 s (16 bands, 50 irreducible k-points) to 11 s (16 bands, 851 irreducible k-points) on 4 vCPUs (AMD EPYC), summing to 27 s.", "Together these used 3.2 vCPU-hours."]}}